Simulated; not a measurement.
{"formula": "PbFe2V2O8F2", "space_group": "C2/m", "property": "altermagnetism and spin splitting", "method": {"name": "r²SCAN+U (U = 2.5 eV on Fe and 1 eV on V)", "program": "dft", "known_error": "Its classing of a given order agreed with a second analysis for all 137 antiferromagnets in our tests, so it is as sure as the calculated order and structure."}, "notes": ["The values leave out spin–orbit coupling.", "The remaining notes are on the crystal's structure and ground state.", "In our tests on oxides, the gap in r²SCAN with a U missed measured ones by 0.5 eV on average, and was about as often too wide as too narrow.", "r²SCAN+U can choose the wrong magnetic order, or give one to a crystal that really has none."], "caution": "Some of these results are doubtful; see the notes after them.", "values": {"is_altermagnet": false, "largest_spin_moment_within_a_sphere_μB": 4.02, "best_other_order_less_best_altermagnet_meV_per_magnetic_atom": -0.3}, "structure": {"cell": {"a": 9.14, "b": 6.14, "c": 7.779, "beta": 113.58}, "sites": [["Pb", "2a", 0, 0, 0], ["Fe", "4f", 0.25, 0.25, 0.5], ["V", "4i", 0.4314, 0, 0.2354], ["O", "4i", 0.2934, 0, 0.0228], ["O", "4i", 0.3275, 0, 0.3889], ["O", "8j", 0.0496, 0.2708, 0.2681], ["F", "4i", 0.165, 0, 0.5892]], "relaxed_in": "r²SCAN+U (U = 2.5 eV on Fe and 1 eV on V)", "starting_structure": "a calculated one from the Materials Project"}, "ground_state": {"method": "r²SCAN+U", "program": "dft", "energy_above_hull_meV_per_atom": 22, "magnetic_order": "antiferromagnetic"}, "notes_on_the_results": {"notes": ["In the calculated order, spins are opposed in all of the Fe–Fe pairs at 3.07 Å. The real crystal's pattern can be another.", "It isn't an altermagnet, since a translation takes one spin's atoms to the other's, which makes the two spins' bands the same at every k-point. Of the orders that were searched, the best altermagnet lies within 0.5 meV per Fe of it, which is too close to rank. That compares the best order of each sort on the structure and k-points of the search's rougher runs, and so leaves out what each gains by relaxing. The two oppose about the same shares of the near pairs of spins, so a list of orders by those shares may show them as one."]}}